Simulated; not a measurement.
{"formula": "BeCdSi2As4", "space_group": "I-4", "property": "refractive index and optical absorption", "method": {"name": "r²SCAN by independent particles, moved to HSE06's gap, without excitons, local fields, phonons or spin–orbit coupling", "program": "dft", "known_error": "In our tests on 54 crystals with direct gaps over 1.2 eV, it missed the refractive index measured below the gap by 3% on average, while Abbe numbers were about a quarter too high, and absorption near the edge was often only half the measured."}, "notes": ["The onsets share the error of HSE06's gap. In our tests on 150 semiconductors to which it gave 1 to 4 eV, HSE06 missed the measured gap by 0.3 eV on average, and was up to about 1 eV too narrow in ionic ones.", "Coordinates of k are in the reciprocal axes of the conventional cell.", "The remaining notes are on the crystal's structure and ground state.", "The gap in r²SCAN is typically 20 to 30% too narrow, by our tests."], "caution": "Some of these results are doubtful; see the notes after them.", "values": {"refractive_index_at_long_wavelengths": 3.2, "electronic_permittivity": 10.2, "refractive_index_at_589_nm": 3.79, "refractive_index_at_589_nm_by_polarisation": {"across c": 3.73, "along c": 3.9}, "birefringence_at_long_wavelengths": 0.037, "birefringence_at_589_nm": 0.167, "abbe_number": null, "onset_of_direct_absorption_at_1_per_μm_eV": 2.04, "onset_above_band_gap_eV": 0.23, "onset_of_direct_absorption_at_10_per_μm_eV": 2.52, "direct_absorption_at_589_nm_per_μm": 1.8, "efficiency_of_an_ideal_solar_cell_0.5_μm_thick_by_direct_absorption_percent": 20.4}, "structure": {"cell": {"a": 5.595, "c": 10.92}, "sites": [["Be", "2a", 0, 0, 0], ["Cd", "2c", 0, 0.5, 0.25], ["Si", "2b", 0, 0, 0.5], ["Si", "2d", 0, 0.5, 0.75], ["As", "8g", 0.2264, 0.262, 0.8852]], "relaxed_in": "r²SCAN", "starting_structure": "a calculated one from the Open Quantum Materials Database"}, "ground_state": {"method": "r²SCAN", "program": "dft", "energy_above_hull_meV_per_atom": 44, "magnetic_order": "none"}, "notes_on_the_results": {"notes": ["Every transition is moved up by 0.31 eV, which makes the least direct gap 1.85 eV, as in HSE06. The band gap in HSE06 is 1.81 eV, and without phonons nothing is absorbed between the two.", "The transition across r²SCAN's least direct gap, at a point near k = (0, 0, 0.04), is weak: its Kane energy 2|p|²/m is 0.40 eV, as a mean over polarisations (0.60 across c and 0.00 along c). That is summed over the 2 transitions within about 0.03 eV of the lowest. The first transition at that point whose mean Kane energy is 1 eV or more lies 0.15 eV higher.", "The polarisations' onsets lie close together: their spread, from where one reaches 1 per μm to where all do, is 0.07 eV.", "Up to 9 eV, the mean ε₂, smoothed, has peaks of 19 at 4.4 eV and 19 at 4.9 eV.", "Light of 589 nm lies above the direct gap, so the index there is the real part of a complex one, which we haven't tested and which can change fast with the wavelength. The mean index rises by 0.5305 from 656 to 486 nm, for an Abbe number of 5.3, which doesn't count, since the crystal absorbs at or near those wavelengths.", "Sunlight (AM1.5G) offers 19.5 mA/cm² above the band gap of 1.81 eV, of which a film 500 nm thick on a mirror, with no reflection at its front, absorbs 14.8. With only the radiative loss of a perfect absorber with that gap, a film's efficiency would be 20.4%.", "Spin–orbit coupling, which is left out, narrows the band gap by 0.10 eV, and may move the onsets by as much."]}, "run_times": {"this_property": ["HSE06 single point with band energies (8 atoms, 5×5×5 k-mesh, bands at 3 k-points): 62 s on 16 vCPUs (AMD EPYC).", "r²SCAN single point with independent-particle optics, 2 runs (8 atoms, 5×5×5 k-mesh): 14 s (1 k-point for the optics, 14 empty bands) and 95 s (33 empty bands) on 4 vCPUs (AMD EPYC).", "Together these used 24 vCPU-minutes."]}}